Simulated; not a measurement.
{"formula": "AuSb4", "space_group": "P2_1/c", "property": "relaxed structure and formation energy", "method": {"name": "r²SCAN+rVV10", "program": "dft"}, "notes": ["A learned potential took the relaxation's first steps, and DFT finished it. No distortion of lower symmetry was looked for, except any that an order of spins or orbitals brings, so the crystal may be unstable against one.", "The values with spin–orbit coupling rest on a further run, with no atom moved. All the others leave it out.", "The hull is built from a list of measured and predicted phases of these elements, in the same method. Most of those were relaxed by a learned potential and then loosely by DFT, which in a few left the potential's cell as it was.", "In our tests the cohesive energies of 22 transition metals missed by 0.4 eV per atom on average, and a compound carries its elements' errors in proportion.", "The states at the Fermi level are averaged over about 0.1 eV.", "A label such as Sb1 counts that element's sites, in the structure's order.", "The formation energy is relative to fcc Au and rhombohedral Sb.", "Our list of phases has no other structure of this formula, so none was compared."], "structure": {"cell": {"a": 6.039, "b": 6.005, "c": 7.967, "beta": 101.01}, "sites": [["Au", "2a", 0, 0, 0], ["Sb", "4e", 0.2056, 0.1874, 0.75], ["Sb", "4e", 0.362, 0.6705, 0.0616]], "relaxed_in": "r²SCAN+rVV10", "before_relaxation": {"source": "a calculated one from the Alexandria database", "space_group": "P2_1/c", "cell": {"a": 6.098, "b": 6.072, "c": 8.121, "beta": 100.74}, "sites": [["Au", "2a", 0, 0, 0], ["Sb", "4e", 0.2034, 0.1887, 0.7492], ["Sb", "4e", 0.364, 0.67, 0.063]]}}, "values": {"formation_energy_eV_per_atom": 0.047, "energy_above_hull_meV_per_atom": 80, "cohesive_energy_eV_per_atom": 2.95, "band_gap_eV": 0.0, "states_at_fermi_level_per_eV_per_atom": 0.37, "unenhanced_sommerfeld_coefficient_mJ_per_K2_per_mol_of_atoms": 0.87, "density_g_per_cm3": 8.01, "volume_Å3_per_atom": 28.36, "magnetic_order": "none", "formation_energy_with_spin_orbit_eV_per_atom": 0.046, "band_gap_with_spin_orbit_eV": 0.0, "states_at_fermi_level_with_spin_orbit_per_eV_per_atom": 0.36, "dimensions_of_bonding": 3, "is_polar": false, "nearest_neighbours_Å": {"Au–Sb": 2.78, "Sb–Sb": 2.88}, "neighbours": {"Au": "6 Sb (2 at 2.78, 2 at 2.84 and 2 at 2.92 Å) [octahedron, angles 83 to 97°]", "Sb1": "2 Au at 2.78 and 2.84 Å and 2 Sb at 2.88 Å", "Sb2": "3 Sb (2 at 2.88 and 1 at 2.93 Å) and 1 Au at 2.92 Å"}, "lowest_mixture_of_other_formulas": [{"formula": "AuSb2", "space_group": "Pa-3", "share_of_atoms": 0.6, "formation_energy_eV_per_atom": -0.055, "structure_is_from": "the Materials Project"}, {"formula": "Sb", "share_of_atoms": 0.4}], "energy_above_that_mixture_meV_per_atom": 80}, "notes_on_the_results": {"notes": ["No moments survive from a start with parallel spins."], "on_the_method": {"known_error": "On compounds with a large volume per atom in our tests, it missed measured formation enthalpies by 0.06 eV per atom and volumes by 1.7% on average. Its competing phases and elements may have used any of our builds. Put on one zero, their energies agreed within 0.13 meV per atom in nine of ten, but about one magnetic run in fifty ended in another state."}}, "run_times": {"relaxation_and_ground_state": ["The learned potential PET-MAD, first guess at the structure, which DFT may not use (10 atoms): 12 s on 4 vCPUs (AMD EPYC).", "r²SCAN+rVV10 single point, 2 runs (10 atoms): 16 s (120 k-points, light settings) and 19 s (36 k-points, spin-polarised) on 4 vCPUs (AMD EPYC).", "r²SCAN+rVV10 single point, 2 runs (10 atoms): 8 s (120 k-points, spin-polarised, light settings) and 11 s (336 k-points) on 16 vCPUs (AMD EPYC).", "r²SCAN+rVV10 relaxation (10 atoms, 150 k-points, 7 steps): 18 s on 16 vCPUs (AMD EPYC).", "r²SCAN+rVV10 single point with band energies (10 atoms, 160 k-points, bands at 244 k-points): 15 s on 16 vCPUs (AMD EPYC).", "r²SCAN+rVV10 single point with density of states (10 atoms, 80 k-points, 640-point k-mesh for the density of states): 9 s on 16 vCPUs (AMD EPYC).", "r²SCAN+rVV10+SOC single point with density of states (10 atoms, 80 k-points, 640-point k-mesh for the density of states): 47 s on 16 vCPUs (AMD EPYC).", "Together these used 32 vCPU-minutes."]}}